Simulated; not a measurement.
{"formula": "Zr2Co0.75Ir0.25", "space_group": "I4/mcm", "property": "random alloy", "of": {"alloy": "Zr2Co1-xIrx", "x": 0.25}, "method": {"name": "r²SCAN on a special quasirandom cell of 48 atoms, at 0 K and without the entropy of mixing", "program": "The DFT code, and icet 4.0 for the arrangement", "known_error": "We have no test on such alloys, and in our tests on eight alloys of two metals, the mixing energy missed the measured or fitted one by 17 meV per atom on average, and by 48 in Cu–Au."}, "notes": ["In our tests on metals, r²SCAN made strong magnets' moments 14% too large on average, and gave moments to many that have no magnetic order, which can also shift a mixing energy.", "The cell holds only 4 Ir atoms, so it is a rough stand-in for a random alloy.", "The distances are means over each shared site's 10 nearest atoms.", "The formation energy is relative to ω-Zr (lower in r²SCAN than its usual form), ferromagnetic fcc Co (lower in r²SCAN than its usual form) and fcc Ir.", "r²SCAN puts the magnetic metals Cr, Fe and Co too low in energy beside many of their compounds, so one that has been made can seem unstable, most of all where that element is among its competing phases. In our tests, the formation energies of CoSb, Co₂P, Zr₂Co, HfCo₂, FeGe, FeSi and Cr₃Si lay about 0.1 to 0.2 eV per atom above measured ones, but those of Pt's alloys with Cr or Fe (CrPt₃, FePt, FePt₃ and Fe₃Pt) lay about as far below."], "structure": {"cell": {"a": 6.375, "c": 5.631}, "sites": [["Zr", "8h", 0.1743, 0.6743, 0], [{"Co": 0.75, "Ir": 0.25}, "4a", 0, 0, 0.25]], "relaxed_in": "r²SCAN", "starting_structure": "one between the relaxed Zr2Co and Zr2Ir, both begun in the structure of Zr2Co, which is a measured one from the Crystallography Open Database"}, "values": {"mixing_energy_meV_per_atom": 0.0, "interaction_parameter_eV_per_shared_site": -0.001, "formation_energy_eV_per_atom": -0.308, "net_spin_moment_μB_per_atom": 0.0, "mean_sizes_of_spin_moments_in_atomic_spheres_μB": {"Co": 0.89}, "density_g_per_cm3": 7.97, "volume_Å3_per_atom": 19.07, "volume_above_vegards_law_percent": 0.2, "mean_nearest_neighbour_distances_Å": {"Zr–Co": 2.73, "Zr–Ir": 2.78, "Co–Co": 2.79, "Co–Ir": 2.84, "Ir–Ir": 2.89}}, "ground_state": {"method": "r²SCAN", "program": "dft", "energy_above_hull_meV_per_atom": 42}, "notes_on_the_results": {"notes": ["Among measured and predicted phases the hull is of ZrCo (Pm-3m), Zr2Ir (Pnma) and Zr, and lies 42 meV per atom below the end members in this structure, from which the mixing energy is taken.", "The mixing energy takes the end members on the cell's own k-points, and would be 0.1 meV per atom with them on their usual meshes. In our tests on small cells of metals, the k-points left errors of up to 4 meV per atom in the mixing energy.", "The cell's spins were started in the antiferromagnetic order that was found for Zr2Co. No other start was tried, so a lower state may exist, and a real alloy's spins may be disordered. The mixing energy is taken from each end member's own lowest state, which for Zr2Ir has no moments.", "The structure is the supercell's average, in Zr2Co's symmetry, and the atoms lie up to 0.08 Å from its sites. A learned potential took the relaxation's first steps, and DFT finished it."]}, "run_times": {"this_property": ["r²SCAN single point, 7 runs: from 6 s (6 atoms, 5×5×5 k-mesh, spin-polarised) to 36 s (12 atoms, 256 k-points, spin-polarised, light settings) on 4 vCPUs (AMD EPYC), summing to 2.3 min.", "r²SCAN single point, 7 runs (spin-polarised): from 11 s (12 atoms, 256 k-points, light settings) to 32 s (24 atoms, 128 k-points, light settings) on 16 vCPUs (AMD EPYC), summing to 2.6 min.", "r²SCAN relaxation, 2 runs (spin-polarised, 5 steps): 6 s (6 atoms, 7×7×7 k-mesh) and 25 s (12 atoms, 180 k-points) on 16 vCPUs (AMD EPYC).", "r²SCAN single point with band energies (12 atoms, 384 k-points, bands at 193 k-points, spin-polarised): 45 s on 16 vCPUs (AMD EPYC).", "The learned potential PET-MAD, first guess at the structure, which DFT may not use (6 atoms): 17 s on 4 vCPUs (AMD EPYC).", "r²SCAN single point, 15 runs: from 9 s (6 atoms, 7×7×7 k-mesh, light settings) to 43 s (6 atoms, 7×7×7 k-mesh, spin-polarised, light settings) on 4 vCPUs (Intel Xeon), summing to 5.9 min.", "r²SCAN single point, 5 runs (spin-polarised): from 11 s (12 atoms, 180 k-points, light settings) to 11 min (48 atoms, 5×5×5 k-mesh) on 16 vCPUs, summing to 12 min.", "r²SCAN relaxation (6 atoms, 7×7×7 k-mesh, 7 steps): 21 s on 4 vCPUs (Intel Xeon).", "r²SCAN relaxation (48 atoms, 4×4×4 k-mesh, spin-polarised, 5 steps): 17 min on 16 vCPUs (Intel Xeon).", "r²SCAN single point with band energies (6 atoms, 7×7×7 k-mesh, bands at 163 k-points): 24 s on 4 vCPUs (Intel Xeon).", "The learned potential PET-OMat, relaxations of the shaken end members, with the choice of their supercell (48 atoms): 19 s on 4 vCPUs (Intel Xeon).", "icet and the learned potential PET-OMat, search for a special quasirandom structure, and its relaxation to start DFT from (48 atoms): 23 s on 4 vCPUs (Intel Xeon).", "Together these used 9.6 vCPU-hours.", "Its runs, timed or not, include those on its pure end members."]}}